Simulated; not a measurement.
{"formula": "LaPd2Al2", "space_group": "P4/nmm", "property": "surface energy and work function", "of": {"face": "(0 0 1)", "terminations": ["Al, with 2 Pd at 1.21 Å beneath it as cut", "La, with Pd at 1.24 Å beneath it as cut"]}, "method": {"name": "r²SCAN on a slab", "program": "dft", "known_error": "In our r²SCAN tests, work functions were 0.2 eV too low on average and up to 0.7 (37 faces of 16 crystals), and five elements' mean surface energies within 21% of measurement; compounds' are untested."}, "notes": ["The surface stress is rough: in our test on one face of a metal, it went from 0.8 to 1.9 N/m with the mesh and the thickness.", "The cut breaks 20.4 La–Al (3.38 Å), 20.4 La–Pd (3.34 Å) and 5.1 Pd–Al (2.52 Å) bonds per nm², for the two new faces together.", "The slab's two sides differ, so its energy and stress are their means, and any pair of numbers is in the order of the terminations.", "The slab is bare and stoichiometric. A learned potential (PET-OMat) chose its cut and starting positions, from which r²SCAN relaxed it, with its middle held. A reconstruction may have been missed, and no other thickness was tried."], "structure": {"origin_choice": 2, "cell": {"a": 4.424, "c": 10.077}, "sites": [["La", "2c", 0.25, 0.25, 0.2478], ["Pd", "2a", 0.75, 0.25, 0], ["Pd", "2c", 0.25, 0.25, 0.6295], ["Al", "2b", 0.75, 0.25, 0.5], ["Al", "2c", 0.25, 0.25, 0.8795]], "relaxed_in": "r²SCAN", "starting_structure": "a calculated one from the Materials Project", "slab": {"atoms": 20, "thickness_A": 20.2, "surface_cell": {"a": 4.42, "b": 4.42, "gamma": 90.0}}}, "values": {"mean_surface_energy_J_per_m2": 1.31, "work_function_eV": [4.3, 2.18], "mean_tensile_surface_stress_averaged_over_directions_N_per_m": 1.9, "outer_atoms_move_out_from_slab_middle_A": [{"Al": -0.1}, {"La": -0.2}]}, "ground_state": {"method": "r²SCAN", "program": "dft", "energy_above_hull_meV_per_atom": 0, "magnetic_order": "none"}, "notes_on_the_results": {"notes": ["Another cut of this face gives 1.42 J/m², as the mean of its two sides."]}, "run_times": {"this_property": ["The learned potential PET-OMat, first guess at the structure, which DFT may not use (10 atoms): 10 s on 4 vCPUs (AMD EPYC).", "The learned potential PET-OMat, screening and relaxations of candidate slabs, 3 runs (at most 112 atoms): from 22 s (1 face) to 4.6 min (13 faces) on 16 vCPUs, summing to 5.6 min.", "r²SCAN relaxation in a fixed cell, 4 runs (cell with vacuum): from 21 s (20 atoms, 81 k-points, 4 steps) to 60 s (40 atoms, 27 k-points, 5 steps) on 16 vCPUs (AMD EPYC), summing to 2.5 min.", "r²SCAN single point, 7 runs: from 13 s (10 atoms, 1,183 k-points) to 64 s (40 atoms, 52 k-points, cell with vacuum) on 16 vCPUs (AMD EPYC), summing to 3.7 min.", "Together these used 3.1 vCPU-hours.", "These runs were for 4 cuts of its faces together."]}}